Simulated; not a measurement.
{"formula": "Rb3BiSc2Se6", "space_group": "C2/m", "property": "refractive index and optical absorption", "method": {"name": "r²SCAN with spin–orbit coupling, by independent particles, with the shift that would give HSE06's gap without the coupling, and without excitons, local fields or phonons", "program": "dft", "known_error": "In our tests it missed 15 measured gaps of compounds of Tl, Pb or Bi by 0.4 eV on average, mostly too low, and eight refractive indices were 4% too high."}, "notes": ["Each transition is smeared by 0.1 eV, which limits how well an onset is placed.", "The remaining notes are on the crystal's structure and ground state.", "Without spin–orbit coupling, the gap in r²SCAN+rVV10 of a compound of Pb, Bi or Po can be far wider than the real one, as it is in PbTe and Bi₂Te₃.", "With spin–orbit coupling a gap in r²SCAN+rVV10 is usually too narrow, so it needn't be nearer the real one than the gap without."], "structure": {"cell": {"a": 7.117, "b": 12.319, "c": 8.191, "beta": 106.84}, "sites": [["Rb", "2a", 0, 0, 0], ["Rb", "4g", 0, 0.3394, 0], ["Bi", "2d", 0, 0.5, 0.5], ["Sc", "4h", 0, 0.1673, 0.5], ["Se", "4i", 0.211, 0, 0.6906], ["Se", "8j", 0.2407, 0.3238, 0.6931]], "relaxed_in": "r²SCAN+rVV10", "starting_structure": "a calculated one from the Alexandria database"}, "values": {"refractive_index_at_long_wavelengths": 2.55, "electronic_permittivity": 6.51, "refractive_index_at_589_nm": 2.84, "refractive_index_at_589_nm_by_polarisation": {"perpendicular to the ab plane": 2.57, "along b": 2.95, "along a": 2.97}, "birefringence_at_long_wavelengths": 0.245, "birefringence_at_589_nm": 0.392, "abbe_number": 5.1, "onset_of_direct_absorption_at_1_per_μm_eV": 2.77, "onset_above_band_gap_eV": 0.09, "onset_of_direct_absorption_at_10_per_μm_eV": 2.79, "direct_absorption_at_589_nm_per_μm": 0, "efficiency_of_an_ideal_solar_cell_0.5_μm_thick_by_direct_absorption_percent": 7.2}, "ground_state": {"method": "r²SCAN+rVV10", "program": "dft", "energy_above_hull_meV_per_atom": 5, "magnetic_order": "none"}, "notes_on_the_results": {"notes": ["Every transition is moved up by 0.61 eV, which without the coupling would make the least direct gap 3.20 eV, as in HSE06. The coupling narrows r²SCAN's least direct gap by 0.43 eV, to 2.16 eV, which the shift makes 2.77 eV. It narrows r²SCAN's band gap by 0.18 eV, and the same change turns the 2.86 eV in HSE06 into 2.68 eV.", "All polarisations reach 1 per μm together, at 2.77 eV.", "Up to 10 eV, the mean ε₂, smoothed by 0.1 eV, has peaks of 10 at 3.7 eV and 11 at 5.2 eV.", "Sunlight (AM1.5G) offers 4.2 mA/cm² above the band gap of 2.68 eV, of which a film 500 nm thick on a mirror, with no reflection at its front, absorbs 3.3 by direct transitions. With only the radiative loss of a perfect absorber with that gap, a film's efficiency would be 7.2%.", "Without the coupling, by the same functional and shift, absorption would reach 1 per μm at 3.20 eV, which is 0.34 eV above its band gap of 2.86 eV; the spread between polarisations would be 0.19 eV; the index at 589 nm would be 2.73; the Abbe number would be 8.3; a film's efficiency would be 2.5%.", "HSE06's own gap with the coupling is 2.51 eV, where this spectrum takes 2.68."]}, "run_times": {"this_property": ["r²SCAN single point, 2 runs (12 atoms): 12 s (24 k-points) and 32 s (108 k-points) on 4 vCPUs (Intel Xeon).", "r²SCAN single point with band energies (12 atoms, 24 k-points, bands at 78 k-points): 13 s on 16 vCPUs (Intel Xeon).", "r²SCAN single point with band energies, 2 runs (12 atoms, 24 k-points): 23 s (bands at 34 k-points) and 28 s (bands at 41 k-points) on 4 vCPUs (Intel Xeon).", "HSE06 single point with band energies (12 atoms, 30 k-points, bands at 8 k-points): 32 s on 16 vCPUs (AMD EPYC).", "r²SCAN+SOC single point with band energies (12 atoms, 24 k-points, with a search for the band edges over many further k-points): 29 s on 16 vCPUs (Intel Xeon).", "r²SCAN+SOC single point with independent-particle optics (12 atoms, 100 k-points, 800-point k-mesh for the optics, 302 bands): 20 min on 16 vCPUs (Intel Xeon).", "r²SCAN single point with independent-particle optics (12 atoms, 100 k-points, 800-point k-mesh for the optics, 151 bands): 1.9 min on 16 vCPUs (Intel Xeon).", "r²SCAN single point with independent-particle optics (12 atoms, 48 k-points, 151 bands, k·p interpolation between the k-points): 1.9 min on 4 vCPUs (Intel Xeon).", "Together these used 6.3 vCPU-hours."]}}